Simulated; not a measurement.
{"formula": "YHfRh2", "space_group": "P4/mmm", "property": "surface energy and work function", "of": {"face": "(0 0 1)", "termination": "half a plane of Y, with Rh at 1.95 Å beneath it as cut"}, "method": {"name": "r²SCAN on a slab", "program": "dft", "known_error": "In our r²SCAN tests, work functions were 0.2 eV too low on average and up to 0.7 (37 faces of 16 crystals), and five elements' mean surface energies within 21% of measurement; compounds' are untested."}, "notes": ["The surface stress is rough: in our test on one face of a metal, it went from 0.8 to 1.9 N/m with the mesh and the thickness.", "The cut leaves half of one plane on each side, and a face that ends in a whole plane can have very different values.", "The cut breaks 37.5 Y–Rh (3.03 Å), 18.7 Y–Y (3.27 Å) and 9.4 Y–Hf (3.50 Å) bonds per nm², for the two new faces together.", "The slab is bare and stoichiometric. A learned potential (PET-OMat) chose its cut and starting positions, from which r²SCAN relaxed it. A reconstruction may have been missed, and no other thickness was tried.", "The values leave out spin–orbit coupling."], "structure": {"cell": {"a": 3.266, "c": 6.991}, "sites": [["Y", "1a", 0, 0, 0], ["Hf", "1b", 0, 0, 0.5], ["Rh", "2h", 0.5, 0.5, 0.2795]], "relaxed_in": "r²SCAN", "starting_structure": "a calculated one from the Alexandria database", "slab": {"atoms": 16, "thickness_A": 14.0, "surface_cell": {"a": 4.62, "b": 4.62, "gamma": 90.0}}}, "values": {"surface_energy_J_per_m2": 1.5, "work_function_eV": 2.29, "tensile_surface_stress_averaged_over_directions_N_per_m": 2.8, "outer_atoms_move_out_from_slab_middle_A": {"Y": -0.34}}, "ground_state": {"method": "r²SCAN", "program": "dft", "energy_above_hull_meV_per_atom": 4, "magnetic_order": "none"}, "run_times": {"this_property": ["The learned potential PET-OMat, first guess at the structure, which DFT may not use (4 atoms): 7 s on 4 vCPUs (AMD EPYC).", "The learned potential PET-OMat, screening and relaxations of candidate slabs, 3 runs (at most 112 atoms): from 26 s (1 face) to 2.1 min (14 faces) on 16 vCPUs (AMD EPYC), summing to 3.0 min.", "r²SCAN relaxation in a fixed cell, 4 runs (cell with vacuum): from 25 s (16 atoms, 64 k-points, 4 steps) to 1.8 min (40 atoms, 36 k-points, 4 steps) on 16 vCPUs (Intel Xeon), summing to 4.9 min.", "r²SCAN single point, 4 runs: from 20 s (8 atoms, 1,440 k-points) to 2.3 min (40 atoms, 72 k-points, cell with vacuum) on 16 vCPUs, summing to 5.0 min.", "r²SCAN single point, 4 runs: from 70 s (8 atoms, 1,440 k-points) to 1.9 min (4 atoms, 2,784 k-points) on 4 vCPUs (Intel Xeon), summing to 6.0 min.", "Together these used 3.8 vCPU-hours.", "These runs were for 4 cuts of its faces together."]}}